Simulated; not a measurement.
{"formula": "Rb4NaCd3F12", "space_group": "Im-3m", "property": "plasma frequency and Fermi velocity", "method": {"name": "r²SCAN", "program": "The DFT code and BoltzTraP2 26.3.1", "known_error": "In our tests on 28 metals, its plasma frequencies missed the measured ones by 13% in the median and were mostly too high, most of all in the magnets Fe and FeSn, at 1.7 and 2.6 times the measured."}, "notes": ["BoltzTraP2 interpolated the bands from 72 irreducible k-points. The sums over the Fermi surface are at 300 K, without spin–orbit coupling. The plasma frequency is Drude's, unscreened. All electrons are taken to have one mean free path λ, which isn't calculated. Correlations that make electrons heavier are left out.", "These are the figures of the magnetic order that is given, and can change much with that order.", "The remaining notes are on the crystal's structure and ground state.", "Without a U, r²SCAN can turn an insulating oxide or halide with moments into a metal.", "r²SCAN can give a metal moments that are too large, or that the real one lacks, and can choose the wrong order."], "caution": "The crystal's structure or ground state is in some doubt; see the notes after the results.", "values": {"plasma_frequency_eV": 1.09, "rms_fermi_velocity_1e5_m_per_s": 1.56, "resistivity_times_mean_free_path_1e-16_ohm_m2": 67.3, "spin_polarisation_of_current_percent": -100}, "structure": {"cell": {"a": 8.769}, "sites": [["Rb", "8c", 0.25, 0.25, 0.25], ["Na", "2a", 0, 0, 0], ["Cd", "6b", 0, 0.5, 0.5], ["F", "12d", 0.25, 0, 0.5], ["F", "12e", 0.2576, 0, 0]], "relaxed_in": "r²SCAN", "starting_structure": "a calculated one from the Alexandria database"}, "ground_state": {"method": "r²SCAN", "program": "dft", "energy_above_hull_meV_per_atom": 0, "magnetic_order": "ferromagnetic", "kind_of_order_is_decided_in_this_method": false}, "notes_on_the_results": {"notes": ["The mean plasma frequency is 0.01 eV for the majority spin and 1.09 eV for the minority spin, which add in squares. In these sums the two spins have 0.00 and 0.32 states per eV and atom. With one relaxation time, the current's spin polarisation is 100%, in favour of the minority spin.", "The remaining notes are on the crystal's structure and ground state.", "The ground state's Fermi level lies about 0.1 eV below a gap of about 4.8 eV, with 1 hole between them for every 20 atoms. A functional without exact exchange, or a high symmetry, can spread out a carrier that the real crystal traps."]}, "run_times": {"this_property": ["r²SCAN single point with band energies, 5 runs (20 atoms, 7×7×7 k-mesh, spin-polarised): from 12 s (bands at 16 k-points) to 93 s (bands at 320 k-points) on 16 vCPUs (Intel Xeon), summing to 4.4 min.", "BoltzTraP2, band interpolation and Boltzmann transport, 3 runs (20 atoms, 6 bands): from 4 s (72 irreducible k-points) to 5 s (35 irreducible k-points) on 4 vCPUs (AMD EPYC), summing to 14 s.", "Together these used 71 vCPU-minutes."]}}